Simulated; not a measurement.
{"formula": "K3FeO2", "space_group": "P4_12_12", "property": "phonon spectrum", "method": {"name": "harmonic phonons by finite displacements in r²SCAN", "program": "The DFT code for the forces and phonopy 4.13 for the interpolation, with our own scripts for the force constants and sums", "known_error": "In our tests of r²SCAN on magnetic insulators, mostly with a U, the highest optical frequency at Γ, without any longitudinal shift, was typically 1% from the measured one and at worst 35% (17 crystals), and the entropy, which lacks the spins' part, up to 22% too low (4)."}, "notes": ["The force constants are from frozen waves at 6 distinct wavevectors, on a superlattice that is at least 12 Å across.", "The LO–TO splitting is from Born charges and ε∞ found by perturbation theory with PBEsol+U, on the crystal as relaxed in PBEsol+U, with a U of 3.5 eV on Fe, so the longitudinal modes and the highest frequency are less sure than the rest.", "The optical frequencies at Γ are without the shift of the longitudinal modes.", "The sums over the modes are given whether or not the crystal survives to each temperature, and leave out anharmonicity, thermal expansion and the spins' part.", "An instability between the calculated wavevectors could be missed, as could a weak one to a uniform strain.", "The Debye temperature is that of a Debye spectrum with the same mean frequency, and can lie far from the usual one, which rests on the sound waves.", "The dispersion's lines are in the reciprocal axes of the conventional cell, and run from Γ up to the wave that doubles the primitive cell. A point with * is interpolated, which is least sure for the lowest branches, and can make a real mode imaginary. At ζ = 0 the longitudinal modes have their shift for that direction.", "The remaining notes are on the crystal's structure and ground state.", "A real form can lie above another if it is made at high pressure or temperature. DFT can also misrank two forms, as r²SCAN puts rutile above anatase, and hcp Co above bcc.", "r²SCAN can choose the wrong magnetic order, or give one to a crystal that really has none.", "r²SCAN puts the magnetic metals Cr, Fe and Co too low in energy beside many of their compounds, so this crystal's energy above the hull may be too high."], "caution": "Some of these results are doubtful; see the notes after them.", "values": {"has_imaginary_modes": null, "highest_frequency_cm-1": 745, "optical_frequencies_at_gamma_cm-1": [9, 11, 33, 33, 53, 53, 55, 55, 73, 73, 73, 83, 94, 94, 100, 101, 101, 108, 108, 114, 114, 114, 114, 121, 121, 126, 126, 129, 129, 129, 130, 132, 133, 133, 136, 136, 136, 137, 137, 138, 144, 144, 156, 167, 174, 174, 175, 175, 203, 203, 207, 207, 207, 208, 208, 215, 215, 222, 222, 223, 223, 674, 681, 681, 690, 707, 707, 707, 707], "highest_longitudinal_frequency_at_gamma_cm-1": 743, "frequencies_at_zone_boundary_cm-1": {"Z": [16, 16, 16, 16, 34, 34, 34, 34, 42, 42, 77, 77, 77, 77, 78, 78, 97, 97, 108, 108, 112, 112, 113, 113, 119, 119, 119, 119, 123, 123, 123, 123, 125, 125, 135, 135, 135, 135, 141, 141, 142, 142, 143, 143, 155, 155, 169, 169, 181, 181, 195, 195, 207, 207, 207, 207, 208, 208, 217, 217, 223, 223, 223, 223, 676, 676, 687, 687, 707, 707, 707, 707], "X": [32, 32, 39, 39, 47, 47, 60, 60, 66, 66, 72, 72, 89, 89, 95, 95, 102, 102, 113, 113, 114, 114, 116, 116, 118, 118, 122, 122, 127, 127, 130, 130, 133, 133, 137, 137, 138, 138, 144, 144, 149, 149, 155, 155, 158, 158, 161, 161, 174, 174, 174, 174, 202, 202, 202, 202, 205, 205, 210, 210, 210, 210, 215, 215, 675, 675, 676, 676, 727, 727, 737, 737], "R": [35, 35, 35, 35, 52, 52, 56, 56, 70, 70, 71, 71, 87, 87, 89, 89, 108, 108, 109, 109, 116, 116, 118, 118, 120, 120, 121, 121, 127, 127, 127, 127, 134, 134, 134, 134, 139, 139, 140, 140, 155, 155, 155, 155, 157, 157, 160, 160, 174, 174, 174, 174, 202, 202, 202, 202, 207, 207, 207, 207, 213, 213, 215, 215, 675, 675, 676, 676, 731, 731, 731, 731], "M": [40, 40, 45, 45, 50, 50, 54, 54, 80, 80, 81, 81, 85, 85, 85, 85, 88, 88, 92, 92, 95, 95, 98, 98, 104, 104, 109, 109, 126, 126, 130, 130, 135, 135, 138, 138, 144, 144, 147, 147, 149, 149, 149, 149, 150, 150, 153, 153, 153, 153, 168, 168, 199, 199, 201, 201, 210, 210, 210, 210, 223, 223, 225, 225, 689, 689, 694, 694, 713, 713, 713, 713], "A": [46, 46, 46, 46, 48, 48, 48, 48, 82, 82, 82, 82, 84, 84, 84, 84, 94, 94, 94, 94, 97, 97, 97, 97, 107, 107, 107, 107, 119, 119, 119, 119, 140, 140, 140, 140, 145, 145, 145, 145, 149, 149, 149, 149, 152, 152, 152, 152, 162, 162, 162, 162, 200, 200, 200, 200, 210, 210, 210, 210, 224, 224, 224, 224, 692, 692, 692, 692, 713, 713, 713, 713]}, "dispersion_cm-1": {"(ζ, 0, 0)": {"ζ = 0": [0, 0, 0, 9, 11, 33, 53, 53, 53, 55, 55, 73, 73, 73, 83, 94, 95, 100, 101, 101, 108, 108, 114, 114, 114, 114, 121, 121, 126, 126, 129, 129, 129, 130, 132, 133, 135, 136, 136, 136, 137, 137, 138, 144, 156, 167, 168, 174, 174, 175, 175, 203, 203, 207, 207, 208, 208, 213, 215, 215, 222, 222, 223, 242, 674, 681, 681, 690, 707, 707, 707, 743], "ζ = 1/4*": [24, 24, 25, 32, 46, 56, 57, 58, 61, 67, 70, 70, 73, 83, 88, 89, 100, 101, 106, 107, 109, 110, 112, 113, 118, 119, 121, 121, 126, 127, 130, 130, 133, 133, 133, 135, 135, 135, 138, 139, 139, 142, 142, 149, 156, 163, 163, 164, 170, 176, 176, 189, 201, 204, 205, 206, 209, 210, 211, 212, 216, 221, 221, 232, 674, 677, 677, 681, 719, 719, 721, 743], "ζ = 1/2": [32, 32, 39, 39, 47, 47, 60, 60, 66, 66, 72, 72, 89, 89, 95, 95, 102, 102, 113, 113, 114, 114, 116, 116, 118, 118, 122, 122, 127, 127, 130, 130, 133, 133, 137, 137, 138, 138, 144, 144, 149, 149, 155, 155, 158, 158, 161, 161, 174, 174, 174, 174, 202, 202, 202, 202, 205, 205, 210, 210, 210, 210, 215, 215, 675, 675, 676, 676, 727, 727, 737, 737]}, "(ζ, ζ, 0)": {"ζ = 0": [0, 0, 0, 9, 11, 33, 53, 53, 53, 55, 55, 73, 73, 73, 83, 94, 95, 100, 101, 101, 108, 108, 114, 114, 114, 114, 121, 121, 126, 126, 129, 129, 129, 130, 132, 133, 135, 136, 136, 136, 137, 137, 138, 144, 156, 167, 168, 174, 174, 175, 175, 203, 203, 207, 207, 208, 208, 213, 215, 215, 222, 222, 223, 242, 674, 681, 681, 690, 707, 707, 707, 743], "ζ = 1/4*": [30, 33, 33, 36, 51, 51, 53, 55, 61, 64, 67, 72, 84, 87, 92, 94, 95, 100, 101, 104, 105, 107, 113, 114, 115, 119, 122, 123, 124, 124, 128, 128, 131, 133, 134, 134, 136, 138, 142, 143, 145, 146, 146, 150, 155, 158, 160, 165, 175, 177, 178, 178, 193, 200, 200, 202, 204, 210, 211, 212, 214, 217, 225, 226, 675, 675, 686, 692, 710, 711, 728, 742], "ζ = 1/2": [40, 40, 45, 45, 50, 50, 54, 54, 80, 80, 81, 81, 85, 85, 85, 85, 88, 88, 92, 92, 95, 95, 98, 98, 104, 104, 109, 109, 126, 126, 130, 130, 135, 135, 138, 138, 144, 144, 147, 147, 149, 149, 149, 149, 150, 150, 153, 153, 153, 153, 168, 168, 199, 199, 201, 201, 210, 210, 210, 210, 223, 223, 225, 225, 689, 689, 694, 694, 713, 713, 713, 713]}, "(0, 0, ζ)": {"ζ = 0": [0, 0, 0, 9, 11, 33, 33, 53, 53, 55, 55, 73, 73, 73, 94, 94, 94, 100, 101, 101, 108, 108, 114, 114, 114, 114, 121, 121, 126, 126, 129, 129, 129, 130, 133, 133, 136, 136, 136, 137, 137, 138, 144, 144, 156, 167, 174, 174, 175, 175, 179, 203, 203, 207, 207, 208, 208, 215, 215, 221, 222, 223, 223, 224, 674, 681, 681, 690, 707, 707, 707, 707], "ζ = 1/4*": [11, 11, 13, 13, 22, 32, 32, 42, 42, 60, 65, 65, 74, 79, 87, 87, 95, 100, 102, 108, 110, 113, 114, 114, 114, 116, 119, 121, 122, 125, 125, 126, 126, 132, 133, 134, 136, 136, 138, 139, 139, 140, 144, 144, 155, 164, 168, 171, 178, 180, 186, 201, 204, 207, 207, 207, 208, 212, 215, 220, 223, 223, 223, 223, 674, 678, 684, 690, 707, 707, 707, 707], "ζ = 1/2": [16, 16, 16, 16, 34, 34, 34, 34, 42, 42, 77, 77, 77, 77, 78, 78, 97, 97, 108, 108, 112, 112, 113, 113, 119, 119, 119, 119, 123, 123, 123, 123, 125, 125, 135, 135, 135, 135, 141, 141, 142, 142, 143, 143, 155, 155, 169, 169, 181, 181, 195, 195, 207, 207, 207, 207, 208, 208, 217, 217, 223, 223, 223, 223, 676, 676, 687, 687, 707, 707, 707, 707]}}, "density_of_states": {"bin_width_cm-1": 40, "percent_of_modes": [4, 13, 20, 28, 9, 15, 0, 0, 0, 0, 0, 0, 0, 0, 0, 0, 3, 5, 3]}, "mean_frequency_cm-1": 194, "mean_frequency_by_element_cm-1": {"K": 116, "Fe": 199, "O": 307}, "debye_temperature_of_the_mean_frequency_K": 371, "widest_gap_cm-1": 432, "branch_groups": [{"branches": 64, "range_cm-1": [0, 242], "kinetic_energy_percent": {"K": 56, "O": 27, "Fe": 17}}, {"branches": 4, "range_cm-1": [674, 694], "kinetic_energy_percent": {"O": 98}}, {"branches": 4, "range_cm-1": [707, 745], "kinetic_energy_percent": {"O": 69, "Fe": 31}}], "zero_point_energy_meV_per_atom": 36.0, "vibrational_free_energy_meV_per_atom": {"50 K": 35, "100 K": 30, "200 K": 8, "298 K": -24, "600 K": -164, "1000 K": -408}, "vibrational_entropy_J_per_K_mol_atoms": {"50 K": 5.1, "100 K": 14.0, "200 K": 27.1, "298 K": 35.8, "600 K": 52.2, "1000 K": 64.7}, "isochoric_heat_capacity_J_per_K_mol_atoms": {"50 K": 8.9, "100 K": 16.4, "200 K": 20.9, "298 K": 22.5, "600 K": 24.2, "1000 K": 24.6}, "isochoric_specific_heat_at_298_K_J_per_g_K": 0.658, "mean_on_site_force_constant_N_per_m": {"K": 37, "Fe": 247, "O": 146}, "rms_displacement_along_one_axis_at_298_K_Å": null, "rms_displacement_along_one_axis_at_0_K_Å": null, "rms_displacement_by_axis_at_298_K_Å": null}, "structure": {"cell": {"a": 6.087, "c": 14.367}, "sites": [["K", "4a", 0.0112, 0.0112, 0], ["K", "8b", 0.0041, 0.4962, 0.625], ["Fe", "4a", 0.5002, 0.5002, 0], ["O", "8b", 0.2053, 0.2064, 0.2477]], "relaxed_in": "r²SCAN", "starting_structure": "a measured one from the Crystallography Open Database"}, "ground_state": {"method": "r²SCAN", "program": "dft", "energy_above_hull_meV_per_atom": 36, "magnetic_order": "antiferromagnetic"}, "notes_on_the_results": {"notes": ["The mode of 9 cm⁻¹ at Γ is within the calculation's noise of zero, and so might be imaginary.", "The zone's boundary is listed only where a wave doubles the cell. The softest mode there has 82% of its kinetic energy on K, and moves the atoms mostly perpendicular to c. K moves furthest.", "A mode at Γ or on the zone's boundary is too soft, beside the calculation's noise, to be sure of its frequency or that it's real, so the displacements are unsettled and may be far off, and the sums at 50 to 200 K are less sure than the rest.", "The forces are those of its calculated antiferromagnetic order at 0 K.", "The remaining notes are on the crystal's structure and ground state.", "Another structure of this formula, one built by analogy with a form of K₃CoO₂, in space group Pnma, lies 11 meV per atom below the crystal.", "Without a U, the gap in r²SCAN of a compound with moments on an open d shell can be several times too narrow."]}, "run_times": {"this_property": ["r²SCAN single point, 85 runs (spin-polarised): from 38 s (24 atoms, 64 k-points) to 5.8 min (48 atoms, 32 k-points) on 16 vCPUs, summing to 3.8 h.", "PBEsol+U single point, 5 runs (spin-polarised): from 22 s (12 atoms, 150 k-points) to 27 s (24 atoms, 18 k-points, light settings) on 4 vCPUs (AMD EPYC), summing to 2.0 min.", "PBEsol+U search for the lowest filling of the orbitals, 2 runs (24 atoms, 9 k-points, spin-polarised, light settings): 19 to 26 s each on 4 vCPUs (AMD EPYC).", "PBEsol+U relaxation, 2 runs (24 atoms, spin-polarised): 31 s (72 k-points, 2 steps) and 38 s (16 k-points, 9 steps) on 16 vCPUs (AMD EPYC).", "PBEsol+U single point with band energies, 2 runs (12 atoms, 150 k-points, spin-polarised): 12 s (bands at 61 k-points) and 15 s (bands at 72 k-points) on 16 vCPUs (AMD EPYC).", "PBEsol+U single point with band energies (12 atoms, 150 k-points, bands at 27 k-points, spin-polarised): 27 s on 4 vCPUs (AMD EPYC).", "PBEsol+U DFPT permittivity and Born charges with their ground state (12 atoms, 64 k-points, further k-points of its own for the field's response, spin-polarised): 76 s on 16 vCPUs (AMD EPYC).", "phonopy, phonon spectrum and thermal properties from given force constants (24 atoms): 4 s on 4 vCPUs (AMD EPYC).", "phonopy, phonon density of states from given force constants (24 atoms): 2 s on 4 vCPUs (AMD EPYC).", "phonopy, phonon dispersion from given force constants (24 atoms): 2 s on 4 vCPUs (AMD EPYC).", "Together these used 61 vCPU-hours."]}}